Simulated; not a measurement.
{"series": "A surface atom hands back one end group and leaves with two (the surface: Ge(111), with one H on each top Ge atom; the site: 1; the atom's end groups: X₃; the atom's bonds to the solid: 1; the added atom: Si; the group that moves: X)", "what_changes": "the halogen X", "about": "These values are gathered from the members' own records, and the series may have further members that aren't given here. A pair of members is compared in the methods that have both. The methods disagree on it if two put it in opposite orders, each by more than any stated margin, and it's otherwise too close to tell if one is within that margin. Signs are counted likewise. A percentage is null where the mean size is within the margin. Agreement between methods doesn't show that they're right.", "quantities": [{"quantity": "the barrier from the lowest earlier minimum on the surface to the saddle, in eV", "methods_and_checks": ["Plane-wave PAW DFT on slabs in VASP 6.6.1, with no zero-point terms. A learned potential proposed the structures, r²SCAN+rVV10 converged them, and any other method is a single point on those. Against seven measured activation energies of eliminations from silanes, halodisilanes and germanes in the gas, r²SCAN+rVV10 with zero-point terms was off by 0.18 eV on average (8%), and missed our mark on the changes between like reactions (0.28 eV off, or about 100% of their mean size). On those molecules ωB97M-V (7%) and CCSD(T) (5%) met our marks. Taking SiF₂, SiCl₂, GeCl₂ or GeBr₂ out of a whole dimer on a perfect (100) terrace needed about twice the energy that their measured desorption temperatures imply (2.1 eV or 93% more, for an assumed prefactor of 10¹⁴ per second), which missed our mark, so a real face probably loses them by another route. These checks, and any counts of repeated searches, are from calculations in our DFT code, another code. The quickest 26 of 28 steps that were searched afresh in both codes had the same sort of outcome, though in one a search found only a part of the path. Their r²SCAN+rVV10 barriers and other energies differed by a mean 0.018 eV (under 2%), and by at most 0.05 eV but for two reaction energies (0.13 and 0.28 eV), whose searches probably found different products. The other 2 weren't compared. RPBE has no dispersion term, so can put a state that dispersion binds, as it does a large adsorbed molecule, far too high. The methods' agreement is therefore also counted without it. A value “on a cluster” is a hybrid's on the slab, corrected to the named method on a cluster that is cut from it, and so isn't independent of that hybrid's."], "members": [{"member": "F", "note": "Its own record lists a doubt. Its saddle is very loose, or another motion's.", "r²SCAN+rVV10": 2.88, "CCSD(T) on a cluster": 2.82, "HSE06-D3(BJ)": 2.83, "rev-vdW-DF2": 2.47, "RPBE": 2.35, "ωB97M-V on a cluster": 2.57}, {"member": "Cl", "note": "Only a part of the step has a saddle."}, {"member": "Br", "note": "Its own record lists a doubt. Its saddle is very loose, or another motion's.", "r²SCAN+rVV10": 1.75, "HSE06-D3(BJ)": 1.79, "rev-vdW-DF2": 1.45, "RPBE": 1.47, "ωB97M-V on a cluster": 1.75}, {"member": "I", "r²SCAN+rVV10": 1.46, "HSE06-D3(BJ)": 1.48, "rev-vdW-DF2": 1.2, "RPBE": 1.2, "ωB97M-V on a cluster": 1.55}], "agreement": {"margin": 0.03, "all methods but CCSD(T) on a cluster and RPBE and ωB97M-V on a cluster": {"on_each_member's_sign": {"agree": 3, "disagree": 0}, "on_each_pair's_order": {"agree": 3, "disagree": 0}}, "all methods": {"on_each_member's_sign": {"agree": 3, "disagree": 0}, "on_each_pair's_order": {"agree": 3, "disagree": 0}}, "HSE06-D3(BJ) against r²SCAN+rVV10": {"on_each_member's_sign": {"agree": 3, "disagree": 0}, "on_each_pair's_order": {"agree": 3, "disagree": 0}, "mean_difference": 0.00333, "mean_absolute_difference_as_percent_of_the_mean_size": 1.8, "mean_absolute_difference_in_changes_between_members_as_percent_of_their_mean_size": 6.3}, "rev-vdW-DF2 against r²SCAN+rVV10": {"on_each_member's_sign": {"agree": 3, "disagree": 0}, "on_each_pair's_order": {"agree": 3, "disagree": 0}, "mean_difference": -0.323, "mean_absolute_difference_as_percent_of_the_mean_size": 15.9, "mean_absolute_difference_in_changes_between_members_as_percent_of_their_mean_size": 10.6}, "RPBE against r²SCAN+rVV10": {"on_each_member's_sign": {"agree": 3, "disagree": 0}, "on_each_pair's_order": {"agree": 3, "disagree": 0}, "mean_difference": -0.357, "mean_absolute_difference_as_percent_of_the_mean_size": 17.6, "mean_absolute_difference_in_changes_between_members_as_percent_of_their_mean_size": 19.0}, "ωB97M-V on a cluster against r²SCAN+rVV10": {"on_each_member's_sign": {"agree": 3, "disagree": 0}, "on_each_pair's_order": {"agree": 3, "disagree": 0}, "mean_difference": -0.0733, "mean_absolute_difference_as_percent_of_the_mean_size": 6.6, "mean_absolute_difference_in_changes_between_members_as_percent_of_their_mean_size": 28.2}}}, {"quantity": "the largest rise on the whole way from the reactants to the products, any desorption included, in eV", "methods_and_checks": ["Plane-wave PAW DFT on slabs in VASP 6.6.1, with no zero-point terms. A learned potential proposed the structures, r²SCAN+rVV10 converged them, and any other method is a single point on those. Against seven measured activation energies of eliminations from silanes, halodisilanes and germanes in the gas, r²SCAN+rVV10 with zero-point terms was off by 0.18 eV on average (8%), and missed our mark on the changes between like reactions (0.28 eV off, or about 100% of their mean size). On those molecules ωB97M-V (7%) and CCSD(T) (5%) met our marks. Taking SiF₂, SiCl₂, GeCl₂ or GeBr₂ out of a whole dimer on a perfect (100) terrace needed about twice the energy that their measured desorption temperatures imply (2.1 eV or 93% more, for an assumed prefactor of 10¹⁴ per second), which missed our mark, so a real face probably loses them by another route. These checks, and any counts of repeated searches, are from calculations in our DFT code, another code. The quickest 26 of 28 steps that were searched afresh in both codes had the same sort of outcome, though in one a search found only a part of the path. Their r²SCAN+rVV10 barriers and other energies differed by a mean 0.018 eV (under 2%), and by at most 0.05 eV but for two reaction energies (0.13 and 0.28 eV), whose searches probably found different products. The other 2 weren't compared. RPBE has no dispersion term, so can put a state that dispersion binds, as it does a large adsorbed molecule, far too high. The methods' agreement is therefore also counted without it. A value “on a cluster” is a hybrid's on the slab, corrected to the named method on a cluster that is cut from it, and so isn't independent of that hybrid's."], "members": [{"member": "F", "note": "Its own record lists a doubt.", "r²SCAN+rVV10": 3.11, "CCSD(T) on a cluster": 3.06, "HSE06-D3(BJ)": 3.11, "rev-vdW-DF2": 2.68, "RPBE": 2.36, "ωB97M-V on a cluster": 2.83}, {"member": "Cl", "r²SCAN+rVV10": 2.32, "HSE06-D3(BJ)": 2.45, "rev-vdW-DF2": 2.01, "RPBE": 1.74, "ωB97M-V on a cluster": 2.2}, {"member": "Br", "note": "Its own record lists a doubt.", "r²SCAN+rVV10": 2.04, "HSE06-D3(BJ)": 2.24, "rev-vdW-DF2": 1.77, "RPBE": 1.47, "ωB97M-V on a cluster": 1.98}, {"member": "I", "r²SCAN+rVV10": 1.75, "HSE06-D3(BJ)": 2.08, "rev-vdW-DF2": 1.55, "RPBE": 1.2, "ωB97M-V on a cluster": 1.8}], "agreement": {"margin": 0.03, "all methods but CCSD(T) on a cluster and RPBE and ωB97M-V on a cluster": {"on_each_member's_sign": {"agree": 4, "disagree": 0}, "on_each_pair's_order": {"agree": 6, "disagree": 0}}, "all methods": {"on_each_member's_sign": {"agree": 4, "disagree": 0}, "on_each_pair's_order": {"agree": 6, "disagree": 0}}, "HSE06-D3(BJ) against r²SCAN+rVV10": {"on_each_member's_sign": {"agree": 4, "disagree": 0}, "on_each_pair's_order": {"agree": 6, "disagree": 0}, "mean_difference": 0.165, "mean_absolute_difference_as_percent_of_the_mean_size": 7.2, "mean_absolute_difference_in_changes_between_members_as_percent_of_their_mean_size": 24.3}, "rev-vdW-DF2 against r²SCAN+rVV10": {"on_each_member's_sign": {"agree": 4, "disagree": 0}, "on_each_pair's_order": {"agree": 6, "disagree": 0}, "mean_difference": -0.302, "mean_absolute_difference_as_percent_of_the_mean_size": 13.1, "mean_absolute_difference_in_changes_between_members_as_percent_of_their_mean_size": 16.7}, "RPBE against r²SCAN+rVV10": {"on_each_member's_sign": {"agree": 4, "disagree": 0}, "on_each_pair's_order": {"agree": 6, "disagree": 0}, "mean_difference": -0.613, "mean_absolute_difference_as_percent_of_the_mean_size": 26.6, "mean_absolute_difference_in_changes_between_members_as_percent_of_their_mean_size": 14.0}, "ωB97M-V on a cluster against r²SCAN+rVV10": {"on_each_member's_sign": {"agree": 4, "disagree": 0}, "on_each_pair's_order": {"agree": 6, "disagree": 0}, "mean_difference": -0.102, "mean_absolute_difference_as_percent_of_the_mean_size": 5.5, "mean_absolute_difference_in_changes_between_members_as_percent_of_their_mean_size": 24.1}}}, {"quantity": "the reaction energy, in eV", "methods_and_checks": ["Plane-wave PAW DFT on slabs in VASP 6.6.1, with no zero-point terms. A learned potential proposed the structures, r²SCAN+rVV10 converged them, and any other method is a single point on those. Against seven measured activation energies of eliminations from silanes, halodisilanes and germanes in the gas, r²SCAN+rVV10 with zero-point terms was off by 0.18 eV on average (8%), and missed our mark on the changes between like reactions (0.28 eV off, or about 100% of their mean size). On those molecules ωB97M-V (7%) and CCSD(T) (5%) met our marks. Taking SiF₂, SiCl₂, GeCl₂ or GeBr₂ out of a whole dimer on a perfect (100) terrace needed about twice the energy that their measured desorption temperatures imply (2.1 eV or 93% more, for an assumed prefactor of 10¹⁴ per second), which missed our mark, so a real face probably loses them by another route. These checks, and any counts of repeated searches, are from calculations in our DFT code, another code. The quickest 26 of 28 steps that were searched afresh in both codes had the same sort of outcome, though in one a search found only a part of the path. Their r²SCAN+rVV10 barriers and other energies differed by a mean 0.018 eV (under 2%), and by at most 0.05 eV but for two reaction energies (0.13 and 0.28 eV), whose searches probably found different products. The other 2 weren't compared. RPBE has no dispersion term, so can put a state that dispersion binds, as it does a large adsorbed molecule, far too high. The methods' agreement is therefore also counted without it. A value “on a cluster” is a hybrid's on the slab, corrected to the named method on a cluster that is cut from it, and so isn't independent of that hybrid's."], "members": [{"member": "F", "note": "Its own record lists a doubt.", "r²SCAN+rVV10": 3.11, "CCSD(T) on a cluster": 3.06, "HSE06-D3(BJ)": 3.11, "rev-vdW-DF2": 2.68, "RPBE": 2.29, "ωB97M-V on a cluster": 2.83}, {"member": "Cl", "r²SCAN+rVV10": 2.32, "HSE06-D3(BJ)": 2.45, "rev-vdW-DF2": 2.01, "RPBE": 1.34, "ωB97M-V on a cluster": 2.2}, {"member": "Br", "note": "Its own record lists a doubt.", "r²SCAN+rVV10": 2.04, "HSE06-D3(BJ)": 2.24, "rev-vdW-DF2": 1.77, "RPBE": 1.0, "ωB97M-V on a cluster": 1.98}, {"member": "I", "r²SCAN+rVV10": 1.75, "HSE06-D3(BJ)": 2.08, "rev-vdW-DF2": 1.55, "RPBE": 0.67, "ωB97M-V on a cluster": 1.8}], "agreement": {"margin": 0.03, "all methods but CCSD(T) on a cluster and RPBE and ωB97M-V on a cluster": {"on_each_member's_sign": {"agree": 4, "disagree": 0}, "on_each_pair's_order": {"agree": 6, "disagree": 0}}, "all methods": {"on_each_member's_sign": {"agree": 4, "disagree": 0}, "on_each_pair's_order": {"agree": 6, "disagree": 0}}, "HSE06-D3(BJ) against r²SCAN+rVV10": {"on_each_member's_sign": {"agree": 4, "disagree": 0}, "on_each_pair's_order": {"agree": 6, "disagree": 0}, "mean_difference": 0.165, "mean_absolute_difference_as_percent_of_the_mean_size": 7.2, "mean_absolute_difference_in_changes_between_members_as_percent_of_their_mean_size": 24.3}, "rev-vdW-DF2 against r²SCAN+rVV10": {"on_each_member's_sign": {"agree": 4, "disagree": 0}, "on_each_pair's_order": {"agree": 6, "disagree": 0}, "mean_difference": -0.302, "mean_absolute_difference_as_percent_of_the_mean_size": 13.1, "mean_absolute_difference_in_changes_between_members_as_percent_of_their_mean_size": 16.7}, "RPBE against r²SCAN+rVV10": {"on_each_member's_sign": {"agree": 4, "disagree": 0}, "on_each_pair's_order": {"agree": 6, "disagree": 0}, "mean_difference": -0.98, "mean_absolute_difference_as_percent_of_the_mean_size": 42.5, "mean_absolute_difference_in_changes_between_members_as_percent_of_their_mean_size": 19.3}, "ωB97M-V on a cluster against r²SCAN+rVV10": {"on_each_member's_sign": {"agree": 4, "disagree": 0}, "on_each_pair's_order": {"agree": 6, "disagree": 0}, "mean_difference": -0.102, "mean_absolute_difference_as_percent_of_the_mean_size": 5.5, "mean_absolute_difference_in_changes_between_members_as_percent_of_their_mean_size": 24.1}}}]}